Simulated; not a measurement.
{"formula": "PtCuAg2", "space_group": "P4mm", "property": "electric field gradients and quadrupole couplings", "method": {"name": "r²SCAN", "program": "dft", "known_error": "These runs use's own PAW data, which differ from the ground state's."}, "notes": ["The gradients are for atoms at rest. Vzz is the tensor's principal value of largest size. A coupling is the size of eQVzz/h, for the isotope's tabulated quadrupole moment Q (Stone, IAEA, INDC(NDS)-0833, 2021). A site's number counts its element's sites in the structure's order.", "Spin–orbit coupling is left out, which can move the gradients at and beside Pt. In our tests it moved some heavy elements' by next to nothing, and Bi's in Bi₂Se₃ by over half.", "We haven't compared a gradient at Pt with measurement, so the known error doesn't cover it."], "caution": "Some of these results are doubtful; see the notes after them.", "structure": {"cell": {"a": 2.843, "c": 7.551}, "sites": [["Pt", "1a", 0, 0, 0], ["Cu", "1b", 0.5, 0.5, 0.2158], ["Ag", "1a", 0, 0, 0.4524], ["Ag", "1b", 0.5, 0.5, 0.7306]], "relaxed_in": "r²SCAN", "starting_structure": "a calculated one from the Alexandria database"}, "values": {"sites": {"Pt": {"Vzz_1e21_V_per_m2": 5.39, "asymmetry": 0.0, "Vzz_axis": "along c"}, "Cu": {"Vzz_1e21_V_per_m2": 0.21, "asymmetry": 0.0, "isotope": "63Cu", "quadrupole_coupling_size_MHz": 1.1, "highest_NQR_line_MHz": 0.552}, "Ag1": {"Vzz_1e21_V_per_m2": 0.73, "asymmetry": 0.0}, "Ag2": {"Vzz_1e21_V_per_m2": -1.49, "asymmetry": 0.0}}}, "ground_state": {"method": "r²SCAN", "program": "dft", "energy_above_hull_meV_per_atom": 55, "magnetic_order": "none"}, "notes_on_the_results": {"notes": ["By Löwdin's projections in the DFT code, Pt's d orbitals hold 9.22 electrons, and dxy + dx²−y² − (dxz + dyz)/2 − dz² is −0.11, with z along the axis of Vzz. These counts move charge from anions to cations, so they compare only between sites with like neighbours, and to about 0.03 electron. A positive imbalance makes Vzz more positive, but uneven p orbitals, which aren't counted, often outweigh it.", "The gradient at Pt is what is left of large parts that cancel.", "At Cu, Ag1 and Ag2, a coarser mesh of k-points may change the gradient by up to a quarter, or by 0.04 × 10²¹ V/m² where it is small."]}, "run_times": {"this_property": ["r²SCAN single point with electric field gradients (4 atoms, 16,000 k-points): 3.9 min on 4 vCPUs (Intel Xeon).", "r²SCAN single point with electric field gradients on a coarser k-mesh as a check (4 atoms, 6,300 k-points): 40 s on 4 vCPUs (Intel Xeon).", "r²SCAN single point (4 atoms, 3,468 k-points): 39 s on 4 vCPUs (AMD EPYC).", "Together these used 21 vCPU-minutes."]}}